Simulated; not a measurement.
{"step": "SiBr2Cl* → SiBrCl* + Br*", "face": "TaSi₂(10-12)", "about": "Part of a network of reactions for the thermal atomic layer deposition of TaSi2 on itself. The slab was cut from the crystal at rev-vdW-DF2's lattice (a = 4.800, c = 6.586 Å), and is 7.6 Å thick, with its lowest 52% of atoms held and Si outermost. In rev-vdW-DF2 it had the lowest surface energy of 24 endings of 6 low-index faces that aren't polar, each in its smallest cell, at chemical potentials midway between those of the film's equilibria with its two neighbouring solids. In rev-vdW-DF2's tests of this slab with Cl, CO and an adatom, a finer k-mesh than the energies' moved an energy of adsorption by up to 0.009 eV (0.6%), a wider cell (where the site was the same) by 0.01 eV (0.7%), and more held layers by 0.06 eV (3.8%), where the percentages are of those energies' mean size.", "method": "Plane-wave PAW DFT in our DFT code. rev-vdW-DF2 made the structures and vibrations, from starts that learned potentials proposed, and r²SCAN+rVV10, optB88-vdW and RPBE are single points on those structures. optB88-vdW is close kin to rev-vdW-DF2, so their agreement shows little, and RPBE has no dispersion, so it binds large fragments too weakly. A star marks what is adsorbed. Each fragment is alone in its cell on a clean face, where a film that grows is crowded and rough. Energies are electronic, with no zero-point energy unless they say so. The slab is Ta27Si60, with its lowest 45 atoms held, in a cell of 1.53 nm² by 25 Å, with a dipole correction. Its k-mesh is 2×2 shifted for structures and 3×3 shifted for energies, which are extrapolated from a Gaussian smearing of 0.2 eV. Each energy had a search for lower electronic states. rev-vdW-DF2's also tested for a magnet, and the other methods have spin only where it found one. Wavenumbers are with the slab held still, so by the reduced mass the stretch of a bond to one of its atoms is too low, by up to about half where that atom is much the lighter. Reactants and products are each at their lowest found, and apart, from runs that aren't among those timed here. Atoms count as bonded within 1.22 times the sum of their covalent radii plus 0.1 Å, and hollows of different stacking aren't told apart.", "search": "The learned potential PET-MAD began 18 scans and 40 guesses with the bonds half made, and refined the lowest, which it also tried at 24 other places. Another learned potential climbed from 32 copies of the lowest tops. DFT tried 4 of the lowest paths, and a lower one may exist. Moves between sites and conformers are taken to be faster than the step. One calculator jumped between all these structures, which is the likely cause of any warning on its trajectory's energy.", "known_errors": ["Against 15 barriers of small molecules on Ru, Rh, Ir and NiAl, derived from measurements (three are those of functionals that match molecular beams, one of them RPBE), the mean absolute error was 0.41 eV (46% of the mean size) in rev-vdW-DF2, 0.50 (55%) in r²SCAN+rVV10, 0.35 (39%) in optB88-vdW and 0.16 (18%) in RPBE. On average rev-vdW-DF2 put the 7 from the gas 0.56 eV (77%) too low, the 5 splittings on the surface 0.29 eV (31%) too low and the 3 recombinations 0.28 eV (22%) too high. In rev-vdW-DF2, 29 differences between them of over 0.2 eV (0.87 on average) were 58% off, and 86% had the right sign. So rev-vdW-DF2 missed our pass mark (0.2 eV and 25%, with differences under 50% off and 85% right in sign). RPBE met it. Trends between faces are barely tested. No measured case had a halogen, a precursor or a large ligand, or was on Mo or a silicide.", "A random 162 steps were searched again on PET-MAD alone, about three times as hard and from another seed. In rev-vdW-DF2 its top was over 0.1 eV lower (about 14% of a typical barrier) in 24, and that much higher in 11. Only 10 of the lower ones were converged saddles that lead to the products, and those were at most 0.5 eV lower.", "As a test of the program alone, VASP made r²SCAN+rVV10 single points on the same structures for 1099 steps of smaller fragments without spin. Its barriers differed from our DFT code's by a mean 0.004 eV (0.6% of their mean size), and by at most 0.03."], "outcome": "The top is a saddle that was converged on DFT's forces, with a negative curvature along its mode. DFT relaxations from its two sides gave the structures before and after it. Those could stop at 0.05 eV/Å, so either may be a shelf and no true minimum.", "top_above_the_reactants_eV": {"rev-vdW-DF2": 0.16, "r²SCAN+rVV10": 0.18, "optB88-vdW": 0.17, "RPBE": 0.18, "range": "0.02 eV, 12% of their mean size (0.02 eV without RPBE)"}, "reaction_energy_eV": {"rev-vdW-DF2": -0.28, "r²SCAN+rVV10": -0.44, "optB88-vdW": -0.27, "RPBE": -0.33, "range": "0.17 eV, 52% of their mean size (0.17 eV without RPBE)", "signs": "agree"}, "rates": {"about": "By transition-state theory, at kT/h over the highest in free energy of the top and the two sides, with no tunnelling, diffusion or count of equivalent paths. Where two fragments meet, a constant is per site, and is to be multiplied by both coverages. The adsorbate's atoms vibrate harmonically on a rigid slab, with imaginary modes and those under 50 cm⁻¹ raised to that, which understates the entropy of what is loosely bound.", "°C": [200, 300, 400], "forward": {"rev-vdW-DF2_zero_point_change_to_the_top_eV": -0.01, "rev-vdW-DF2_prefactor_over_the_top_at_300_°C_per_s": "3.6e+12", "log10_rate_constant_per_s": {"rev-vdW-DF2": [10.9, 11.2, 11.4], "r²SCAN+rVV10": [10.7, 11.1, 11.3], "optB88-vdW": [10.9, 11.2, 11.4], "RPBE": [10.7, 11.0, 11.3], "range": [0.2, 0.2, 0.1], "range_without_RPBE": [0.2, 0.1, 0.1]}}, "backward": {"rev-vdW-DF2_zero_point_change_to_the_top_eV": -0.01, "rev-vdW-DF2_prefactor_over_the_top_at_300_°C_per_s": "3.7e+12", "log10_rate_constant_per_s": {"rev-vdW-DF2": [7.9, 8.8, 9.3], "r²SCAN+rVV10": [6.1, 7.2, 8.0], "optB88-vdW": [8.0, 8.8, 9.4], "RPBE": [7.2, 8.2, 8.8], "range": [1.9, 1.6, 1.4], "range_without_RPBE": [1.9, 1.6, 1.4]}}}, "in_rev-vdW-DF2": {"apart": {"SiBr2Cl*": "Si to 1 Ta; Br to 1 Ta", "Br*": "Br to 1 Si and 1 Ta", "SiBrCl*": "Si to 1 Si and 1 Ta"}, "along_the_path": {"before": {"eV_against_the_top_on_the_structures_mesh": -0.15, "parting_Si2–Br4_Å": 2.45, "bonded": "Si to 1 Ta; Br to 1 Ta"}, "top": {"eV_against_the_top_on_the_structures_mesh": 0.0, "parting_Si2–Br4_Å": 3.14, "bonded": "Si to 1 Ta; Br to 1 Si and 1 Ta"}, "after": {"eV_against_the_top_on_the_structures_mesh": -0.16, "parting_Si2–Br4_Å": 4.14, "bonded": "Si to 1 Si and 1 Ta; Br to 1 Si and 1 Ta"}}, "at_the_top": {"bonds_to_the_slab_Å": {"Si2–Ta(s)": [2.5], "Br4–Si(s)": [2.61], "Br4–Ta(s)": [2.83]}, "own_bonds_Å": {"Cl1–Si2": 2.09, "Si2–Br3": 2.26}, "bader_charge_e": -0.65, "bader_charges_e": {"Cl1": -0.73, "Si2": 1.22, "Br3": -0.62, "Br4": -0.52}, "work_function_eV": {"clean": 4.94, "with_it": 5.04}, "d_band_centre_of_the_bonded_atoms_when_clean_eV": 0.62, "largest_move_of_a_slab_atom_Å": 0.18, "wavenumbers_cm-1": "54i 21 32 52 69 89 110 127 153 196 412 501", "structure_Å": "Cl1 0.00 0.00 3.02; Si2 0.91 1.36 1.73; Br3 2.30 2.44 3.15; Br4 -1.24 3.64 1.54; Ta(s) 0.95 1.34 -0.77; Ta(s) -0.45 4.25 -1.12; Si(s) -2.94 3.15 -0.38"}}, "run_times": ["a search for a fragment's poses with the learned potential PET-MAD (91 atoms): 526 s on 16 vCPUs (AMD EPYC).", "a search for a step's saddles with the learned potential PET-MAD (91 atoms): 579 s on 16 vCPUs (AMD EPYC).", "rev-vdW-DF2 search for a saddle and its ends in our DFT code, with the learned potential PET-MAD choosing the steps, 2 runs (91 atoms): 168 to 1,784 s each on 16 vCPUs (AMD EPYC, Intel Xeon).", "rev-vdW-DF2 relaxation of a slab in our DFT code (87 atoms): 36 s on 16 vCPUs (AMD EPYC).", "rev-vdW-DF2 single point on a slab in our DFT code, with a search for lower electronic states, 3 runs (87 to 91 atoms): 24 to 464 s each on 16 vCPUs (AMD EPYC).", "r²SCAN+rVV10 single point on a slab in our DFT code, with a search for lower electronic states, 2 runs (87 to 91 atoms): 135 to 246 s each on 16 vCPUs (AMD EPYC).", "optB88-vdW single point on a slab in our DFT code, with a search for lower electronic states, 2 runs (87 to 91 atoms): 43 to 108 s each on 16 vCPUs (AMD EPYC).", "RPBE single point on a slab in our DFT code, with a search for lower electronic states, 2 runs (87 to 91 atoms): 48 to 88 s each on 16 vCPUs (AMD EPYC).", "searches for saddles and their ends with a learned potential, and not DFT (91 atoms): 19 s on one shared H100.", "rev-vdW-DF2 force constants of an adsorbate by finite differences in our DFT code (91 atoms): 614 s on 16 vCPUs (AMD EPYC)."]}